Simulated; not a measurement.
{"formula": "ZrTiPd", "space_group": "I4mm", "property": "optical response and colour of a metal", "method": {"name": "r²SCAN", "program": "dft", "known_error": "In our tests on 21 metals, its reflectance near 633 nm missed the measured one by 4 percentage points in the median, but by 19 to 28 in copper, TiN and AuAl₂, and in an earlier test by 38 in VN."}, "notes": ["The spectrum is that of independent particles, without local fields or spin–orbit coupling. The free electrons' damping isn't calculated, but taken as 0.1 eV. The transitions between bands are smeared by 0.1 eV, and their lifetimes, which would smooth peaks and dips, are left out.", "A reflectance is a flat surface's at normal incidence, and the colour is that of its mirror reflection in daylight. They and ε are means over polarisations. The film is free-standing and has that mean ε, and the sunlight is AM1.5G. The sphere is far smaller than the wavelength, and a value for a range is a mean over photon energy.", "The lowest plasmon is taken as the first energy at which ε₁ rises through zero with an ε₂ under 2, or under 5 if that zero is sharp. The strongest peak of energy loss can lie far higher. Over 8 eV ε₁ often grazes zero, so the plasmon can be many eV wide, and another zero could have counted. Its energy hasn't been tested against measurement."], "values": {"unscreened_plasma_energy_of_free_electrons_eV": 4.11, "least_unscreened_plasma_energy_over_polarisations_eV": 3.72, "polarisation_of_plasmon_and_onset": "across c", "lowest_plasmon_eV": 11.9, "interband_onset_eV": null, "reflectance_percent": {"450 nm": 63, "550 nm": 65, "633 nm": 65, "650 nm": 66}, "permittivity_at_633_nm": {"ε1": -8.0, "ε2": 32}, "interband_ε2": {"0.5 eV": 35, "0.75 eV": 45, "1 eV": 47, "1.25 eV": 33, "1.5 eV": 37, "2 eV": 31, "3 eV": 10, "5 eV": 8.7}, "plasmonic_quality_−ε1/ε2_at_633_nm": 0.25, "colour_CIELAB": {"L*": 84, "a*": -1, "b*": 2, "C*": 2}, "sunlight_absorbed_by_an_opaque_piece_percent": 37, "daylight_through_a_10_nm_film_percent": 16, "width_of_hyperbolic_range_eV": 0.0, "absorption_of_a_small_sphere_in_water_um2_per_um3": {"400 to 700 nm": 14, "700 to 1350 nm": 3.5}, "mean_interband_ε2_from_800_to_2500_nm": 40}, "structure": {"cell": {"a": 3.181, "c": 10.676}, "sites": [["Zr", "2a", 0, 0, 0], ["Ti", "2a", 0, 0, 0.3187], ["Pd", "2a", 0, 0, 0.6783]], "relaxed_in": "r²SCAN", "starting_structure": "a calculated one from the Alexandria database"}, "ground_state": {"method": "r²SCAN", "program": "dft", "energy_above_hull_meV_per_atom": 24, "magnetic_order": "none"}, "notes_on_the_results": {"notes": ["The free electrons' plasma energy is 4.11 eV (4.3 across c and 3.7 along c). The plasmon is given for light polarised across c, where the crystal conducts best. That polarisation's ε₁ first rises through zero at 0.57 eV, but with an ε₂ of 33 that is too damped to count as a plasmon. The lowest zero that is sharp, or has little loss, is the plasmon at 11.90 eV.", "Up to 8 eV, the mean ε₂ of the transitions between bands has local peaks of 52 at 0.9 eV, 45 at 1.7 eV and 15 at 4.4 eV. For light polarised across c, the ε₂ of the transitions between bands is already over 1 at 0.3 eV, the lowest energy that is looked at, so no onset is given. A clear window, in which it stays under 1 just above the plasmon, is looked for only where the plasmon lies under 5 eV.", "At 633 nm, depending on the polarisation, it reflects 68% across c and 61% along c, a contrast of 6 points by the unrounded values.", "Between 0.5 and 5 eV, a small sphere of it in water absorbs with its most prominent peak at 3.24 eV, where its cross-section for each volume is 38 μm² per μm³ and ε is −2.7 + 8.9i for the polarisation that absorbs most. By 5 eV that cross-section has risen further, to 60. The sphere's plasmon needs ε₁ near −3.5 and a small ε₂.", "From 0.85 eV to 1.35 eV, ε₁ is negative for one polarisation and positive for another, and that is the widest of several such stretches. But to count as hyperbolic it has to be larger in size than ε₂ in both, and no such range is 0.05 eV wide. Within that stretch it comes nearest at 1.18 eV, where ε is 9.0 + 38i across c and −7.7 + 32i along c."]}, "run_times": {"this_property": ["r²SCAN single point with independent-particle optics (3 atoms, 1,125 k-points, 54 bands, k·p interpolation between the k-points): 45 s on 4 vCPUs (AMD EPYC)."]}}